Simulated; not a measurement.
{"formula": "RhBi2", "space_group": "P2_1/c", "property": "plasma frequency and Fermi velocity", "method": {"name": "r²SCAN", "program": "The DFT code and BoltzTraP2 26.3.1", "known_error": "In our tests on 28 metals, its plasma frequencies missed the measured ones by 13% in the median and were mostly too high, most of all in the magnets Fe and FeSn, at 1.7 and 2.6 times the measured."}, "notes": ["BoltzTraP2 interpolated the bands from 552 irreducible k-points. The sums over the Fermi surface are at 300 K, without spin–orbit coupling. The plasma frequency is Drude's, unscreened. All electrons are taken to have one mean free path λ, which isn't calculated. Correlations that make electrons heavier are left out."], "values": {"plasma_frequency_eV": 2.07, "rms_fermi_velocity_1e5_m_per_s": 4.88, "resistivity_times_mean_free_path_1e-16_ohm_m2": 60.1, "lowest_plasma_frequency_eV": 1.35, "highest_plasma_frequency_eV": 2.36, "resistivity_times_mean_free_path_along_best_axis_1e-16_ohm_m2": 47.2, "resistivity_times_mean_free_path_along_worst_axis_1e-16_ohm_m2": 121}, "structure": {"cell": {"a": 6.95, "b": 6.859, "c": 7.005, "beta": 117.03}, "sites": [["Rh", "4e", 0.2289, -0.0009, 0.2148], ["Bi", "4e", 0.1532, 0.1419, 0.8294], ["Bi", "4e", 0.3532, 0.6406, 0.1284]], "relaxed_in": "r²SCAN", "starting_structure": "a measured one from the Crystallography Open Database"}, "ground_state": {"method": "r²SCAN", "program": "dft", "energy_above_hull_meV_per_atom": 0, "magnetic_order": "none"}, "notes_on_the_results": {"notes": ["The plasma frequency is 2.36 eV at 17° from c, 2.34 along b and 1.35 at 17° from the normal to the bc plane, with a root mean square of 2.07. On their own k-mesh, these sums have 0.17 states per eV and atom at the Fermi level.", "The resistivity times λ is 47.2 × 10⁻¹⁶ Ω m² along b, 49.0 at 16° from c and 121 at 16° from the normal to the bc plane, with a harmonic mean of 60.1.", "The remaining notes are on the crystal's structure and ground state.", "Spin–orbit coupling takes the ground state's density of states at the Fermi level from 0.17 to 0.11 per eV per atom."]}, "run_times": {"this_property": ["r²SCAN single point with band energies, 5 runs (12 atoms, 144 k-points): from 16 s (bands at 75 k-points) to 37 s (bands at 552 k-points) on 16 vCPUs (AMD EPYC), summing to 2.3 min.", "BoltzTraP2, band interpolation and Boltzmann transport, 3 runs (12 atoms, 7 bands): from 3 s (75 irreducible k-points) to 4 s (552 irreducible k-points) on 4 vCPUs (AMD EPYC), summing to 10 s.", "Together these used 37 vCPU-minutes."]}}